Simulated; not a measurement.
{"formula": "LaNdCl6", "space_group": "P-6", "property": "refractive index and optical absorption", "method": {"name": "r²SCAN+rVV10 by independent particles, moved to HSE06's gap, without excitons, local fields, phonons or spin–orbit coupling", "program": "our DFT code", "known_error": "We have no test with 4f electrons held in the core, and in our tests on 54 other crystals with direct gaps over 1.2 eV, it missed the refractive index measured below the gap by 3% on average."}, "notes": ["The 4f electrons of Nd are held in the core, so every transition from or to them is missing, and the real crystal can absorb light below these onsets. r²SCAN+rVV10 misplaces the f levels of La, so the transitions from or to them are unreliable.", "The onsets rest on HSE06's gap, which is too narrow in such halides, and leave out excitons, which lower a real edge and so take back part of that error. In our tests on five, that gap lay from 1.5 eV under the measured edge of absorption to 0.3 above it.", "The remaining notes are on the crystal's structure and ground state.", "Nd is calculated as trivalent, with its 4f electrons held in the core, so their moment and levels are left out. Its PAW file is pslibrary's, regenerated with an added f projector that was set by agreement with VASP.", "The gap in r²SCAN+rVV10 is usually too narrow, but the 4f levels that are left out, above all Pr's and Tb's, can really lie inside a wide gap, and make the real one narrower still."], "values": {"refractive_index_at_long_wavelengths": 1.89, "electronic_permittivity": 3.59, "refractive_index_at_589_nm": 1.93, "refractive_index_at_589_nm_by_polarisation": {"across c": 1.91, "along c": 1.95}, "birefringence_at_long_wavelengths": 0.037, "birefringence_at_589_nm": 0.039, "abbe_number": 38, "onset_of_direct_absorption_at_1_per_μm_eV": 5.77, "onset_above_band_gap_eV": 0.08, "onset_of_direct_absorption_at_10_per_μm_eV": 5.89, "direct_absorption_at_589_nm_per_μm": 0, "efficiency_of_an_ideal_solar_cell_0.5_μm_thick_by_direct_absorption_percent": 0.0}, "structure": {"cell": {"a": 7.424, "c": 4.314}, "sites": [["La", "1a", 0, 0, 0], ["Nd", "1d", "1/3", "2/3", 0.5], ["Cl", "3j", 0.0552, 0.4224, 0], ["Cl", "3k", 0.2829, 0.2513, 0.5]], "relaxed_in": "r²SCAN+rVV10", "starting_structure": "a calculated one from the Open Quantum Materials Database"}, "ground_state": {"method": "r²SCAN+rVV10", "program": "our DFT code", "energy_above_hull_meV_per_atom": 2, "magnetic_order_without_4f_moments": "none"}, "notes_on_the_results": {"notes": ["Every transition is moved up by 1.16 eV, which makes the least direct gap 5.70 eV, as in HSE06. That is also its band gap, to within 0.02 eV.", "The transition across r²SCAN+rVV10's least direct gap, at Γ, is weak: its Kane energy 2|p|²/m is 0.02 eV, as a mean over polarisations (0.03 across c and 0.00 along c). That is summed over the 2 transitions within about 0.03 eV of the lowest. The first transition at that point whose mean Kane energy is 1 eV or more lies 1.64 eV higher.", "The polarisations' onsets lie close together: their spread, from where one reaches 1 per μm to where all do, is 0.07 eV.", "Up to 13 eV, the mean ε₂, smoothed by 0.1 eV, has a peak of 7.7 at 8.7 eV."]}, "run_times": {"this_property": ["Our DFT code, HSE06 single point with band energies (8 atoms, 45 k-points, bands at 4 k-points): 63 s on 16 vCPUs (Intel Xeon).", "Our DFT code, r²SCAN+rVV10 single point with independent-particle optics (8 atoms, 112 k-points, 87 bands, k·p interpolation between the k-points): 48 s on 4 vCPUs (Intel Xeon).", "Our DFT code, r²SCAN+rVV10 single point with independent-particle optics (8 atoms, 112 k-points, 1 k-point for the optics, 39 empty bands): 29 s on 4 vCPUs (Intel Xeon).", "Together these used 22 vCPU-minutes."]}}